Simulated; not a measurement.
{"formula": "ZnTiSiO5", "space_group": "Cc", "property": "effective masses", "method": {"name": "r²SCAN without spin–orbit coupling or phonons, as the bare bands' conductivity masses, averaged over each edge's carriers at 300 K", "program": "The DFT code and BoltzTraP2 26.3.1", "known_error": "We have no test on bands as narrow as its holes', whose masses depend strongly on the functional, and whose real carriers often hop as small polarons, while in our tests the electrons' masses of 12 semiconductors were 8% off HSE06's."}, "notes": ["A carrier's mass is the harmonic mean over directions.", "The distance to the next band is the least at one k-point, among the states within 0.1 eV of the edge.", "Coordinates of k are in the reciprocal axes of the conventional cell.", "The remaining notes are on the crystal's structure and ground state.", "In a wide-gap oxide of Ti, V, Nb, Ta, Mo or W, the gap in r²SCAN is typically 0 to 15% below the measured edge of absorption, by our tests."], "values": {"electron_mass_mₑ": 2.7, "electron_masses_by_direction_mₑ": {"at 6° from a": 2.2, "along b": 2.8, "at 6° from the normal to the ab plane": 3.2}, "electron_density_of_states_mass_mₑ": 2.5, "effective_density_of_conduction_states_at_300_K_per_cm3": 9.6e+19, "conduction_bottom_at": "Γ", "distance_to_the_next_conduction_band_eV": 0.17, "hole_mass_mₑ": 3.8, "hole_masses_by_direction_mₑ": {"at 11° from the normal to the bc plane": 2.7, "along b": 3.4, "at 11° from c": 9.2}, "hole_density_of_states_mass_mₑ": 6.5, "effective_density_of_valence_states_at_300_K_per_cm3": 4.1e+20, "valence_top_at": "zone-boundary point k = (0.5, 0.5, −0.5)", "distance_to_the_next_valence_band_eV": 0.0}, "structure": {"cell": {"a": 7.099, "b": 8.088, "c": 7.268, "beta": 115.95}, "sites": [["Zn", "4a", 0, 0.2072, 0], ["Ti", "4a", 0.1207, 0.4926, 0.3513], ["Si", "4a", 0.1398, 0.154, 0.6275], ["O", "4a", 0.0749, 0.2723, 0.773], ["O", "4a", 0.1373, 0.4114, 0.1265], ["O", "4a", 0.2091, 0.2741, 0.4873], ["O", "4a", 0.3397, 0.0425, 0.7721], ["O", "4a", 0.4517, 0.4715, 0.9916]], "relaxed_in": "r²SCAN", "starting_structure": "a calculated one from the Alexandria database"}, "ground_state": {"method": "r²SCAN", "program": "dft", "energy_above_hull_meV_per_atom": 52, "magnetic_order": "none"}, "run_times": {"this_property": ["r²SCAN single point with band energies, 5 runs (16 atoms, 63 k-points): from 13 s (bands at 89 k-points) to 47 s (bands at 320 k-points) on 16 vCPUs (AMD EPYC), summing to 2.2 min.", "BoltzTraP2, band interpolation and Boltzmann transport (16 atoms, 8 bands, 608 irreducible k-points): 11 s on 4 vCPUs (AMD EPYC).", "Together these used 36 vCPU-minutes."]}}